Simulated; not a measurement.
{"formula": "C10H12N2O4Zn", "space_group": "P2/c", "property": "electric field gradients and quadrupole couplings", "method": {"name": "r²SCAN+rVV10", "program": "dft", "known_error": "In our tests on 74 crystals, 83 quadrupole couplings of various elements lay typically 10% from the measured ones, and within 25% four times in five, though small ones can be far off."}, "notes": ["The gradients are for atoms at rest. Vzz is the tensor's principal value of largest size. A coupling is the size of eQVzz/h, for the isotope's tabulated quadrupole moment Q (Stone, IAEA, INDC(NDS)-0833, 2021). A site's number counts its element's sites in the structure's order.", "Our tests had no ²H, and no ¹⁴N in a molecule. Where water or a CH₃, NH₃ or NH₄ group turns, a measured coupling is an average, and can be far smaller.", "The remaining notes are on the crystal's structure and ground state.", "The gap in r²SCAN+rVV10 is typically 20 to 30% too narrow, by our tests."], "caution": "Some of these results are doubtful; see the notes after them.", "structure": {"cell": {"a": 5.545, "b": 7.085, "c": 13.309, "beta": 105.16}, "sites": [["N", "4g", 0.1934, 0.0754, 0.3421], ["H", "4g", 0.1329, 0.0832, 0.408], ["H", "4g", 0.1735, 0.3777, 0.3307], ["H", "4g", 0.1654, 0.394, 0.0783], ["H", "4g", 0.2583, 0.2571, 0.2291], ["H", "4g", 0.3818, 0.0514, 0.3649], ["H", "4g", 0.3541, 0.1696, 0.9788], ["Zn", "2e", 0, 0.8673, 0.25], ["C", "4g", 0.1359, 0.2522, 0.2813], ["C", "4g", 0.2804, 0.239, 0.6182], ["C", "4g", 0.313, 0.4391, 0.0443], ["C", "4g", 0.3958, 0.3744, 0.5581], ["C", "4g", 0.4164, 0.3147, 0.9868], ["O", "4g", 0.1692, 0.3128, 0.6815], ["O", "4g", 0.2932, 0.0654, 0.6034]], "relaxed_in": "r²SCAN+rVV10", "starting_structure": "a measured one from the Crystallography Open Database"}, "values": {"sites": {"N": {"Vzz_1e21_V_per_m2": -6.09, "asymmetry": 0.41, "Vzz_axis": "at 66° to the line to its nearest atom, an H", "isotope": "14N", "quadrupole_coupling_size_MHz": 3.01, "highest_NQR_line_MHz": 2.57}, "H1": {"Vzz_1e21_V_per_m2": 3.44, "asymmetry": 0.11, "isotope": "2H", "quadrupole_coupling_size_MHz": 0.238, "highest_NQR_line_MHz": 0.185}, "H2": {"Vzz_1e21_V_per_m2": 2.69, "asymmetry": 0.04, "isotope": "2H", "quadrupole_coupling_size_MHz": 0.186, "highest_NQR_line_MHz": 0.141}, "H3": {"Vzz_1e21_V_per_m2": 2.92, "asymmetry": 0.04, "isotope": "2H", "quadrupole_coupling_size_MHz": 0.202, "highest_NQR_line_MHz": 0.153}, "H4": {"Vzz_1e21_V_per_m2": 2.72, "asymmetry": 0.07, "isotope": "2H", "quadrupole_coupling_size_MHz": 0.188, "highest_NQR_line_MHz": 0.144}, "H5": {"Vzz_1e21_V_per_m2": 3.08, "asymmetry": 0.12, "isotope": "2H", "quadrupole_coupling_size_MHz": 0.213, "highest_NQR_line_MHz": 0.166}, "H6": {"Vzz_1e21_V_per_m2": 2.9, "asymmetry": 0.04, "isotope": "2H", "quadrupole_coupling_size_MHz": 0.2, "highest_NQR_line_MHz": 0.152}, "Zn": {"Vzz_1e21_V_per_m2": -4.22, "asymmetry": 0.62, "isotope": "67Zn", "quadrupole_coupling_size_MHz": 12.4, "highest_NQR_line_MHz": 3.51}, "C1": {"Vzz_1e21_V_per_m2": 2.95, "asymmetry": 0.27}, "C2": {"Vzz_1e21_V_per_m2": 3.73, "asymmetry": 0.36}, "C3": {"Vzz_1e21_V_per_m2": 3.2, "asymmetry": 0.1}, "C4": {"Vzz_1e21_V_per_m2": 2.71, "asymmetry": 0.4}, "C5": {"Vzz_1e21_V_per_m2": 3.24, "asymmetry": 0.07}, "O1": {"Vzz_1e21_V_per_m2": 10.2, "asymmetry": 0.92, "isotope": "17O", "quadrupole_coupling_size_MHz": 6.32, "highest_NQR_line_MHz": 1.69}, "O2": {"Vzz_1e21_V_per_m2": -13.6, "asymmetry": 0.35, "isotope": "17O", "quadrupole_coupling_size_MHz": 8.44, "highest_NQR_line_MHz": 2.47}}}, "ground_state": {"method": "r²SCAN+rVV10", "program": "dft", "energy_above_hull_meV_per_atom": 122, "magnetic_order": "none"}, "notes_on_the_results": {"notes": ["By Löwdin's projections, N's p orbital along the axis of Vzz holds 1.70 electrons, and the two across it 1.29 each on average. These counts move charge from anions to cations, so they compare only between sites with like neighbours, and to about 0.03 electron. In our tests such counts followed large changes of a gradient, but not always those of about 10%.", "Where the asymmetry is near 1, Vzz's sign and axis say little."]}, "run_times": {"this_property": ["r²SCAN+rVV10 single point with electric field gradients (58 atoms, 84 k-points): 19 s on 16 vCPUs (AMD EPYC).", "r²SCAN+rVV10 single point (58 atoms, 84 k-points): 29 s on 16 vCPUs (AMD EPYC).", "Together these used 13 vCPU-minutes."]}}